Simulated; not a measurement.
{"formula": "CsTl3In2Cl6", "space_group": "C2/m", "property": "effective masses", "method": {"name": "r²SCAN+rVV10 without spin–orbit coupling or phonons, as the bare bands' conductivity masses, averaged over each edge's carriers at 300 K", "program": "The DFT code and BoltzTraP2 26.3.1", "known_error": "Without spin–orbit coupling, masses in compounds of Tl, Pb, Bi, Po or At can be far off, and in our tests on two lead chalcogenides were about four times the measured ones or more."}, "notes": ["A carrier's mass is the harmonic mean over directions.", "The distance to the next band is the least at one k-point, among the states within 0.1 eV of the edge.", "Spin–orbit coupling on its heavy atoms can change the masses markedly.", "Coordinates of k are in the reciprocal axes of the conventional cell.", "The remaining notes are on the crystal's structure and ground state.", "Without spin–orbit coupling, the gap in r²SCAN+rVV10 of a halide of Tl or Pb is typically about 10% too narrow.", "With spin–orbit coupling a gap in r²SCAN+rVV10 is usually too narrow, so it needn't be nearer the real one than the gap without."], "caution": "Some of these results are doubtful; see the notes after them.", "values": {"electron_mass_mₑ": 0.54, "electron_masses_by_direction_mₑ": {"at 6° from c": 0.37, "at 6° from the normal to the bc plane": 0.64, "along b": 0.75}, "electron_density_of_states_mass_mₑ": 0.99, "effective_density_of_conduction_states_at_300_K_per_cm3": 2.5e+19, "conduction_bottom_at": "zone-boundary point k = (1, 0, 0)", "distance_to_the_next_conduction_band_eV": 0.46, "hole_mass_mₑ": 1.2, "hole_masses_by_direction_mₑ": {"along b": 0.71, "at 10° from c": 1.1, "at 10° from the normal to the bc plane": 3.4}, "hole_density_of_states_mass_mₑ": 2.6, "effective_density_of_valence_states_at_300_K_per_cm3": 1.1e+20, "valence_top_at": "zone-boundary point k = (1, 0, 0)", "distance_to_the_next_valence_band_eV": 0.2}, "structure": {"cell": {"a": 17.9, "b": 5.456, "c": 7.929, "beta": 115.43}, "sites": [["Cs", "2a", 0, 0, 0], ["Tl", "2c", 0, 0, 0.5], ["Tl", "4i", 0.3359, 0, 0.2777], ["In", "4i", 0.3226, 0, 0.7644], ["Cl", "4i", 0.1747, 0, 0.4242], ["Cl", "4i", 0.1669, 0, -0.0965], ["Cl", "4i", 0.4885, 0, 0.719]], "relaxed_in": "r²SCAN+rVV10", "starting_structure": "a calculated one from the Alexandria database"}, "ground_state": {"method": "r²SCAN+rVV10", "program": "dft", "energy_above_hull_meV_per_atom": 51, "magnetic_order": "none"}, "notes_on_the_results": {"notes": ["With spin–orbit coupling the conduction bottom is at Γ, so the electrons' masses may differ from these.", "The remaining notes are on the crystal's structure and ground state.", "The crystal's relaxation moved far from the starting structure."]}, "run_times": {"this_property": ["r²SCAN+rVV10 single point with band energies, 6 runs (12 atoms, 24 k-points): from 11 s (bands at 265 k-points) to 29 s (bands at 320 k-points) on 16 vCPUs (Intel Xeon), summing to 1.8 min.", "r²SCAN+rVV10 single point with band energies (12 atoms, 24 k-points, bands at 1 k-point): 11 s on 4 vCPUs (Intel Xeon).", "BoltzTraP2, band interpolation and Boltzmann transport (12 atoms, 4 bands, 824 irreducible k-points): 24 s on 4 vCPUs (AMD EPYC).", "Together these used 31 vCPU-minutes."]}}